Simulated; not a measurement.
{"formula": "Sc2ZrAgO", "space_group": "P4/mmm", "property": "optical response and colour of a metal", "method": {"name": "r²SCAN", "program": "dft", "known_error": "In our tests on 21 metals, its reflectance near 633 nm missed the measured one by 4 percentage points in the median, but by 19 to 28 in copper, TiN and AuAl₂, and in an earlier test by 38 in VN."}, "notes": ["The spectrum is that of independent particles, without local fields or spin–orbit coupling. The free electrons' damping isn't calculated, but taken as 0.1 eV. The transitions between bands are smeared by 0.1 eV, and their lifetimes, which would smooth peaks and dips, are left out.", "A reflectance is a flat surface's at normal incidence, and the colour is that of its mirror reflection in daylight. They and ε are means over polarisations. The film is free-standing and has that mean ε, and the sunlight is AM1.5G. The sphere is far smaller than the wavelength, and a value for a range is a mean over photon energy. The dip is the lowest clear local minimum from 390 to 750 nm, and its place is only rough.", "r²SCAN puts the filled d bands of Ag too high, so any transitions from them begin too low, in a true metal by some tenths of an eV.", "The lowest plasmon is taken as the first energy at which ε₁ rises through zero with an ε₂ under 2, or under 5 if that zero is sharp. The strongest peak of energy loss can lie far higher. Over 8 eV ε₁ often grazes zero, so the plasmon can be many eV wide, and another zero could have counted. Its energy hasn't been tested against measurement."], "structure": {"cell": {"a": 4.381, "c": 4.445}, "sites": [["Sc", "2e", 0, 0.5, 0.5], ["Zr", "1a", 0, 0, 0], ["Ag", "1c", 0.5, 0.5, 0], ["O", "1b", 0, 0, 0.5]], "relaxed_in": "r²SCAN", "starting_structure": "a calculated one from the Alexandria database"}, "values": {"unscreened_plasma_energy_of_free_electrons_eV": 3.18, "least_unscreened_plasma_energy_over_polarisations_eV": 2.56, "polarisation_of_plasmon_and_onset": "along c", "lowest_plasmon_eV": 13.77, "interband_onset_eV": null, "reflectance_percent": {"450 nm": 56, "550 nm": 53, "633 nm": 51, "650 nm": 52}, "permittivity_at_633_nm": {"ε1": 0.93, "ε2": 18}, "dip_in_reflectance": {"wavelength_nm": 580, "reflectance_percent": 49}, "interband_ε2": {"0.5 eV": 16, "0.75 eV": 24, "1 eV": 30, "1.25 eV": 24, "1.5 eV": 21, "2 eV": 17, "3 eV": 7.4, "5 eV": 8.0}, "colour_CIELAB": {"L*": 77, "a*": -3, "b*": -3, "C*": 4}, "sunlight_absorbed_by_an_opaque_piece_percent": 47, "daylight_through_a_10_nm_film_percent": 25, "width_of_hyperbolic_range_eV": 0.0, "absorption_of_a_small_sphere_in_water_um2_per_um3": {"400 to 700 nm": 20, "700 to 1350 nm": 5.6}, "mean_interband_ε2_from_800_to_2500_nm": 24}, "ground_state": {"method": "r²SCAN", "program": "dft", "energy_above_hull_meV_per_atom": 79, "magnetic_order": "none"}, "notes_on_the_results": {"notes": ["The free electrons' plasma energy is 3.18 eV (2.6 across c and 4.2 along c). The plasmon is given for light polarised along c, where the crystal conducts best. That polarisation's ε₁ first rises through zero at 0.74 eV, but with an ε₂ of 19 that is too damped to count as a plasmon. The lowest zero that is sharp, or has little loss, is the plasmon at 13.77 eV. By axis, the lowest plasmons are: 7.52 eV (a zero at 0.39 eV is too damped) across c and none under 8 eV (a zero at 0.74 eV is too damped) along c.", "Up to 8 eV, the mean ε₂ of the transitions between bands has local peaks of 30 at 1.0 eV, 10 at 3.6 eV and 8.4 at 4.9 eV. For light polarised along c, the ε₂ of the transitions between bands is already over 1 at 0.3 eV, the lowest energy that is looked at, so no onset is given. A clear window, in which it stays under 1 just above the plasmon, is looked for only where the plasmon lies under 5 eV.", "At 633 nm, by axis, ε is 2.3 + 17i across c and −1.8 + 21i along c. Depending on the polarisation, it reflects 49% across c and 56% along c, a contrast of 7 points.", "Between 0.5 and 5 eV, a small sphere of it in water absorbs with its most prominent peak at 3.90 eV, where its cross-section for each volume is 61 μm² per μm³ and ε is −1.2 + 5.9i for the polarisation that absorbs most. The sphere's plasmon needs ε₁ near −3.5 and a small ε₂.", "From 1.88 eV to 2.36 eV, ε₁ is negative for one polarisation and positive for another, and that is the widest of several such stretches. But to count as hyperbolic it has to be larger in size than ε₂ in both, and no such range is 0.05 eV wide. Within that stretch it comes nearest at 2.25 eV, where ε is 5.3 + 20i across c and −4.4 + 17i along c."]}, "run_times": {"this_property": ["r²SCAN single point with independent-particle optics (5 atoms, 686 k-points, 72 bands, k·p interpolation between the k-points): 36 s on 4 vCPUs (AMD EPYC)."]}}